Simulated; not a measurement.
{"formula": "ScIr2Ga3", "space_group": "Cmcm", "property": "orbital make-up of the electronic states", "method": {"name": "r²SCAN, with Löwdin's projections of the states", "program": "our DFT code", "known_error": "In our tests on 61 crystals, our DFT code and VASP agreed within 0.05 eV on a centre and 1 point on a share nine times in ten, but another choice of orbitals often changes a share by 10 to 60% of itself, and typically moves a centre by 0.1 eV, or by 0.3 for an early metal's d and 0.7 for a metal's p."}, "notes": ["Our DFT code projects the states on free atoms' orbitals, made orthogonal by Löwdin's method, and our own script averages over energy, so counts and shares are approximate.", "A shell's centre is the mean energy of the middle 80% of its filled states, over all its element's atoms, and its marks are the means around their 10% and 90% points. Its count includes its share of the bonds, so a formally empty shell has one too.", "Energies are from the Fermi level, and states are counted down to −12 eV, or −17 for Sc 3d, Ga 4s and Ga 4p. A shell may have gaps between its marks, so its centre is a mean and needn't be a level. Weight in a distant band can pull a mark far out, and the centre too.", "Densities of states are of both spins, and are converged to about 5%, except beside narrow peaks and in dips. Those at the Fermi level are averaged over about 0.1 eV, so beside a steep edge they take in its tail.", "The rest of the states lies in shells that aren't named, such as most elements' outer s, or in no orbital, as between the atoms. Most metals' empty p shells aren't projected on, so their neighbours' counts and shares take in part of that weight.", "The d shell of Sc is wide enough to take in part of the neighbours' states, so its weight in the filled states and at the Fermi level can be too high.", "These states are calculated without spin–orbit coupling, which would split Ir 5d."], "structure": {"cell": {"a": 8.905, "b": 7.946, "c": 5.611}, "sites": [["Sc", "4c", 0, 0.1093, 0.25], ["Ir", "8e", 0.2656, 0, 0], ["Ga", "4c", 0, 0.4795, 0.25], ["Ga", "8g", 0.1571, 0.7693, 0.25]], "relaxed_in": "r²SCAN", "starting_structure": "a calculated one from the Alexandria database"}, "values": {"filled_shells": {"Sc 3d": {"electrons_per_atom": 1.7, "centre_eV": -2.38, "lower_mark_eV": -5.9, "upper_mark_eV": -0.5}, "Ir 5d": {"electrons_per_atom": 8.1, "centre_eV": -3.23, "lower_mark_eV": -5.7, "upper_mark_eV": -1.3}, "Ga 4s": {"electrons_per_atom": 1.1, "centre_eV": -7.33, "lower_mark_eV": -10.3, "upper_mark_eV": -3.0}, "Ga 4p": {"electrons_per_atom": 2.2, "centre_eV": -4.15, "lower_mark_eV": -8.5, "upper_mark_eV": -1.0}}, "states_at_the_fermi_level_per_eV_per_atom": 0.35, "mean_states_per_eV_per_atom_in_ranges_from_the_fermi_level": {"−1.5 to 0 eV": 0.47, "−0.3 to 0 eV": 0.32, "0 to 0.3 eV": 0.37, "0 to 1.5 eV": 0.49}, "shares_at_the_fermi_level_percent": {"Ir 5d": 35, "Ga 4p": 31, "Sc 3d": 21, "Ga 4s": 5, "the rest": 7}, "states_at_the_fermi_level_per_eV_per_atom_of_its_element": {"Sc 3d": 0.45, "Ir 5d": 0.37, "Ga 4s": 0.037, "Ga 4p": 0.22}}, "ground_state": {"method": "r²SCAN", "program": "our DFT code", "energy_above_hull_meV_per_atom": 92, "magnetic_order": "none"}, "notes_on_the_results": {"notes": ["Within 1.5 eV of the Fermi level the density of states, per eV and atom and averaged over about 0.1 eV, is highest (0.81) at the lower end of that range. Within 1.5 eV of the Fermi level it is lowest (0.31) at −0.25 eV."]}, "run_times": {"this_property": ["Our DFT code, r²SCAN single point with density of states (12 atoms, 252 k-points, 1,452-point k-mesh for the density of states): 48 s on 16 vCPUs (Intel Xeon)."]}}